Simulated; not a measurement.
{"formula": "HfNi4Rh", "space_group": "F-43m", "property": "magnetic moments under pressure", "method": {"name": "r²SCAN, from cells of slightly less and more volume with the shape and atoms relaxed, at 0 K", "program": "dft", "known_error": "In our tests of r²SCAN on three strongly magnetic metals, the net moment's fall with pressure was within 12% of the measured one in two of them, but three times too small in YFe₂, and in 29 crystals whose d ln m/d ln V was 1 or more, another meta-GGA found no magnetic order in half, and typically differed by a factor of two in the rest."}, "notes": ["The values leave out spin–orbit coupling.", "The remaining notes are on the crystal's structure and ground state.", "The magnetic orders were compared without spin–orbit coupling, which is strong on Rh, and can change which is lowest."], "caution": "The crystal's structure or ground state is in some doubt; see the notes after the results.", "values": {"log_moment_slope_with_log_volume": 1.89, "hydrostatic_bulk_modulus_GPa": 218}, "structure": {"cell": {"a": 6.685}, "sites": [["Hf", "4a", 0, 0, 0], ["Ni", "16e", 0.6236, 0.6236, 0.6236], ["Rh", "4c", 0.25, 0.25, 0.25]], "relaxed_in": "r²SCAN", "starting_structure": "a calculated one from the Alexandria database"}, "ground_state": {"method": "r²SCAN", "program": "dft", "energy_above_hull_meV_per_atom": 11, "magnetic_order": "ferromagnetic"}, "notes_on_the_results": {"notes": ["With 2% less and more volume (steps of 0.02 in ln V), and the shape and atoms relaxed, in the same magnetic order, the pressure changes by +4.55 and −4.15 GPa, which is a bulk modulus of 218 GPa.", "The integral of the spin density's size, which is 0.47 μB per atom, changes by −3.93% when squeezed and by +3.64% when stretched, so d ln m/d ln V is 1.89. The net moment changes by −0.059 and +0.050 μB per formula unit.", "The remaining notes are on the crystal's structure and ground state.", "DFT often gives a metal weak moments that the real one lacks, so this one's may not be real."]}, "run_times": {"this_property": ["r²SCAN relaxation in a fixed cell, 3 runs (6 atoms, 11×11×11 k-mesh, spin-polarised, 3 steps): 17 to 18 s each on 16 vCPUs (AMD EPYC), summing to 53 s."]}}